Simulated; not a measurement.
{"formula": "Nb2Ni9Ga", "space_group": "P4/mmm", "property": "orbital make-up of the electronic states", "method": {"name": "r²SCAN, with Löwdin's projections of the states", "program": "our DFT code", "known_error": "In our tests on 61 crystals, our DFT code and VASP agreed within 0.05 eV on a centre and 1 point on a share nine times in ten, but another choice of orbitals often changes a share by 10 to 60% of itself, and typically moves a centre by 0.1 eV, or by 0.3 for an early metal's d and 0.7 for a metal's p."}, "notes": ["Our DFT code projects the states on free atoms' orbitals, made orthogonal by Löwdin's method, and our own script averages over energy, so counts and shares are approximate.", "A shell's centre is the mean energy of the middle 80% of its filled states, over all its element's atoms, and its marks are the means around their 10% and 90% points. Its count includes its share of the bonds, so a formally empty shell has one too.", "Energies are from the Fermi level, and states are counted down to −12 eV, or −17 for Nb 4d, Ga 4s and Ga 4p. A shell may have gaps between its marks, so its centre is a mean and needn't be a level. Weight in a distant band can pull a mark far out, and the centre too.", "Densities of states are of both spins, and are converged to about 5%, except beside narrow peaks and in dips. Those at the Fermi level are averaged over about 0.1 eV, so beside a steep edge they take in its tail.", "The rest of the states lies in shells that aren't named, such as most elements' outer s, or in no orbital, as between the atoms. Most metals' empty p shells aren't projected on, so their neighbours' counts and shares take in part of that weight."], "structure": {"cell": {"a": 3.619, "c": 10.751}, "sites": [["Nb", "2g", 0, 0, 0.3262], ["Ni", "1c", 0.5, 0.5, 0], ["Ni", "2e", 0, 0.5, 0.5], ["Ni", "2h", 0.5, 0.5, 0.3326], ["Ni", "4i", 0, 0.5, 0.1629], ["Ga", "1a", 0, 0, 0]], "relaxed_in": "r²SCAN", "starting_structure": "a calculated one from the Alexandria database"}, "values": {"filled_shells": {"Nb 4d": {"electrons_per_atom": 4.4, "centre_eV": -4.0, "lower_mark_eV": -5.8, "upper_mark_eV": -1.6}, "Ni 3d": {"electrons_per_atom": 8.8, "centre_eV": -2.65, "lower_mark_eV": -4.4, "upper_mark_eV": -1.2}, "Ga 4s": {"electrons_per_atom": 1.3, "centre_eV": -7.89, "lower_mark_eV": -10.2, "upper_mark_eV": -3.1}, "Ga 4p": {"electrons_per_atom": 2.7, "centre_eV": -4.53, "lower_mark_eV": -7.4, "upper_mark_eV": -1.4}}, "states_at_the_fermi_level_per_eV_per_atom": 0.65, "mean_states_per_eV_per_atom_in_ranges_from_the_fermi_level": {"−1.5 to 0 eV": 0.8, "−0.3 to 0 eV": 0.28, "0 to 0.3 eV": 1.44, "0 to 1.5 eV": 0.88}, "shares_at_the_fermi_level_percent": {"Ni 3d": 51, "Nb 4d": 33, "Ga 4p": 8, "the rest": 8}, "states_at_the_fermi_level_per_eV_per_atom_of_its_element": {"Nb 4d": 1.27, "Ni 3d": 0.44, "Ga 4s": 0.011, "Ga 4p": 0.59}}, "ground_state": {"method": "r²SCAN", "program": "our DFT code", "energy_above_hull_meV_per_atom": 42, "magnetic_order": "none"}, "notes_on_the_results": {"notes": ["Within 1.5 eV of the Fermi level the density of states, per eV and atom and averaged over about 0.1 eV, is highest (1.96) at +0.30 eV. It stays above half of that from +0.08 to +0.62 eV. Within 1.5 eV of the Fermi level it is lowest (0.100) at −0.45 eV."]}, "run_times": {"this_property": ["Our DFT code, r²SCAN single point with density of states (12 atoms, 400 k-points, 1,944-point k-mesh for the density of states): 31 s on 16 vCPUs (Intel Xeon)."]}}